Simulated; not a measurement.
{"fragment": "CH2NH", "formula": "CH3N", "face": "ε-TaN(10-11)", "about": "Part of a network of reactions for the thermal atomic layer deposition of TaN on itself. The slab was cut from the crystal at rev-vdW-DF2's lattice (a = 5.210, c = 2.913 Å), and is 9.2 Å thick, with its lowest 58% of atoms held and N outermost. In rev-vdW-DF2 it had the lowest surface energy of 12 endings with the film's own formula, of 4 low-index faces that aren't polar, each in its smallest cell. In rev-vdW-DF2's tests of this slab with Cl, CO and an adatom, a finer k-mesh than the energies' moved an energy of adsorption by up to 0.02 eV (0.7%), a wider cell (where the site was the same) by 0.006 eV (0.3%), and more held layers by 0.03 eV (1.1%), where the percentages are of those energies' mean size. Vibrations are taken on a rigid slab, so by the reduced mass the stretch of a bond to one of its N, other than H's, can be a quarter or more too low. The film is taken to be this form of the crystal, though it may grow in another, or be amorphous.", "method": "Plane-wave PAW DFT. rev-vdW-DF2 made the structures and vibrations, from starts that learned potentials proposed, and r²SCAN+rVV10, optB88-vdW and RPBE are single points on those structures. optB88-vdW is close kin to rev-vdW-DF2, so their agreement shows little, and RPBE has no dispersion, so it binds large fragments too weakly. A star marks what is adsorbed. Each fragment is alone in its cell on a clean face, where a film that grows is crowded and rough. Energies are electronic, with no zero-point energy unless they say so. The slab is Ta48N48, with its lowest 56 atoms held, in a cell of 1.12 nm² by 25 Å, with a dipole correction. Its k-mesh is 2×2 shifted for structures and 3×3 shifted for energies, which are extrapolated from a Gaussian smearing of 0.2 eV. Each energy had a search for lower electronic states. rev-vdW-DF2's also tested for a magnet, and the other methods have spin only where it found one. Free molecules and solids were relaxed in rev-vdW-DF2 too, in cells and meshes of their own, and each method has one cutoff for them and the slab. Atoms count as bonded within 1.22 times the sum of their covalent radii plus 0.1 Å, and hollows of different stacking aren't told apart. Wavenumbers are with the slab held still, so by the reduced mass the stretch of a bond to one of its atoms is too low, by up to about half where that atom is much the lighter.", "search": "The learned potential PET-MAD relaxed 40 starts, which were made by docking it at random sites. It then tried 16 changes to the lowest. Another learned potential relaxed 96 more starts. DFT relaxed 3 of the proposed structures.", "known_errors": ["Against 9 binding energies of H, O and small molecules on Ru, Rh and Ir, derived from measurements, the mean absolute error was 0.33 eV (29% of the mean size) in rev-vdW-DF2, 0.49 (43%) in r²SCAN+rVV10, 0.33 (29%) in optB88-vdW and 0.29 (25%) in RPBE. In rev-vdW-DF2, all of them were too strong. RPBE's error is mostly that of NH₃ and two alkanes, which it binds too weakly or not at all. In rev-vdW-DF2, 7 differences between them of over 0.2 eV (0.61 on average) were 25% off, and 100% had the right sign. So rev-vdW-DF2 missed our pass mark (0.2 eV and 25%, with differences under 50% off and 85% right in sign). Trends between faces are barely tested. No measured case had a halogen, a precursor or a large ligand, or was on Mo or a compound.", "A random 75 early fragments were searched again, about three times as hard and from another seed. In rev-vdW-DF2 that found a state over 0.1 eV lower (3% of a mean formation energy) in 6 of them, by at most 0.8 eV. The larger ones among them had had about 50 to 65 starts on PET-MAD, where later ones have 112."], "adsorption_energy_eV": {"reaction": "CH2NH(g) → CH2NH*", "rev-vdW-DF2": -3.33, "r²SCAN+rVV10": -3.66, "optB88-vdW": -3.31, "RPBE": -2.44, "range": "1.22 eV, 38% of their mean size (0.35 eV without RPBE)", "signs": "agree"}, "formation_energy_eV": {"reaction": "CH4(g) + NH3(g) → CH2NH* + 2 H2(g)", "rev-vdW-DF2": -0.93, "r²SCAN+rVV10": -0.98, "optB88-vdW": -0.97, "RPBE": 0.02, "range": "1.00 eV, 138% of their mean size (0.05 eV without RPBE)", "signs": "too near zero to tell"}, "desorption": {"about": "Whole, by detailed balance with an ideal gas, assuming that every collision sticks with no barrier, on 15 sites a nm². It may react sooner. The adsorbate's atoms vibrate harmonically on a rigid slab, with imaginary modes and those under 50 cm⁻¹ raised to that, which understates the entropy of what is loosely bound.", "°C": [200, 300, 400], "rev-vdW-DF2_zero_point_change_on_adsorbing_eV": 0.07, "free_energy_of_adsorption_at_10_Pa_eV": {"rev-vdW-DF2": [-1.98, -1.71, -1.44], "r²SCAN+rVV10": [-2.31, -2.04, -1.76], "optB88-vdW": [-1.96, -1.68, -1.41], "RPBE": [-1.09, -0.81, -0.54]}, "log10_rate_constant_per_s": {"rev-vdW-DF2": [-16.9, -10.9, -6.6], "r²SCAN+rVV10": [-20.4, -13.8, -9.1], "optB88-vdW": [-16.7, -10.7, -6.5], "RPBE": [-7.4, -3.0, 0.0], "range": [13.0, 10.8, 9.1], "range_without_RPBE": [3.7, 3.1, 2.6]}}, "in_rev-vdW-DF2": {"bonded": "C to 2 Ta; N to 2 Ta", "bonds_to_the_slab_Å": {"C1–Ta(s)": [2.26, 2.52], "N4–Ta(s)": [2.15, 2.28]}, "own_bonds_Å": {"C1–H2": 1.1, "C1–H3": 1.1, "C1–N4": 1.46, "N4–H5": 1.02}, "bader_charge_e": -0.92, "bader_charges_e": {"C1": -0.17, "H2": 0.03, "H3": 0.06, "N4": -1.21, "H5": 0.37}, "work_function_eV": {"clean": 4.28, "with_it": 3.96}, "d_band_centre_of_the_bonded_atoms_when_clean_eV": 0.94, "largest_move_of_a_slab_atom_Å": 0.12, "wavenumbers_cm-1": "217 274 319 411 521 565 711 968 1016 1082 1182 1398 2923 2975 3387", "poses_and_their_eV_above_it_on_the_structures_mesh": [["C to 2 Ta; N to 2 Ta", 0.0], ["C to 2 Ta; N to 2 Ta", 0.09]], "structure_Å": "C1 0.00 0.00 0.94; H2 0.53 0.59 1.71; H3 0.26 -1.06 1.10; N4 -1.42 0.29 0.82; H5 -1.92 0.60 1.66; Ta(s) 0.88 -0.91 -1.23; Ta(s) -0.44 1.67 -0.51; Ta(s) -2.59 -0.86 -0.77"}, "run_times": ["a search for a fragment's poses with the learned potential PET-MAD (101 atoms): 188 s on 16 vCPUs (AMD EPYC).", "relaxations with a learned potential, and not DFT (101 atoms): 9 s on one shared H100.", "rev-vdW-DF2 relaxation of a slab, 4 runs (96 to 101 atoms): 72 to 334 s each on 16 vCPUs (AMD EPYC, Intel Xeon).", "rev-vdW-DF2 single point on a slab, with a search for lower electronic states, 3 runs (96 to 101 atoms): 51 to 1,028 s each on 16 vCPUs (AMD EPYC, Intel Xeon).", "r²SCAN+rVV10 single point on a slab, with a search for lower electronic states, 2 runs (96 to 101 atoms): 247 to 514 s each on 16 vCPUs (AMD EPYC, Intel Xeon).", "optB88-vdW single point on a slab, with a search for lower electronic states, 2 runs (96 to 101 atoms): 78 to 129 s each on 16 vCPUs (AMD EPYC, Intel Xeon).", "RPBE single point on a slab, with a search for lower electronic states, 2 runs (96 to 101 atoms): 94 to 153 s each on 16 vCPUs (AMD EPYC, Intel Xeon).", "rev-vdW-DF2 force constants of an adsorbate by finite differences in the DFT code (101 atoms): 665 s on 16 vCPUs (AMD EPYC)."]}